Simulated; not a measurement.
{"formula": "ZrV3O9", "space_group": "Cc", "property": "Bader charges", "method": {"name": "r²SCAN+U (U = 1 eV on V), with Bader's analysis of the density", "program": "our DFT code", "known_error": "In our tests on over 100 crystals, our DFT code's and VASP's mean charges of an element differed by 0.01 e in the median, and by about 0.3 e at most, in perchlorates, where our DFT code's match a calculation with all the electrons."}, "notes": ["Sites are numbered by element in the order of the structure's list, and are given only where an element's atoms differ by 0.05 e or more.", "A Bader charge is not an oxidation state: in a salt it's usually smaller, and in an alloy it also counts how the atoms share the space.", "Our own script averages the atoms' charges, and gives any maximum of the density on a bond between two like atoms of a non-metal or metalloid to those atoms.", "The remaining notes are on the crystal's structure and ground state.", "r²SCAN+U can choose the wrong magnetic order, or give one to a crystal that really has none.", "A U can give moments to a compound with one d electron that really has none, as it does the metal SrVO₃, and VO₂, whose ions really pair."], "caution": "The crystal's structure or ground state is in some doubt; see the notes after the results.", "values": {"mean_charges_e": {"Zr": 2.76, "V": 2.29, "O": -1.07}, "charges_of_unlike_sites_e": {"V1": 2.21, "V2": 2.33, "V3": 2.32, "O1": -1.1, "O2": -1.11, "O3": -1.07, "O4": -1.05, "O5": -1.04, "O6": -1.05, "O7": -1.07, "O8": -1.06, "O9": -1.06}, "mean_basin_volumes_Å3": {"Zr": 10.2, "V": 8.1, "O": 18.7}}, "structure": {"cell": {"a": 14.614, "b": 7.177, "c": 10.494, "beta": 126.59}, "sites": [["Zr", "4a", 0, 0.2435, 0], ["V", "4a", 0.129, 0.4064, 0.8186], ["V", "4a", 0.2542, 0.0427, 0.7554], ["V", "4a", 0.3637, 0.3983, 0.6741], ["O", "4a", 0.0266, 0.3528, 0.8423], ["O", "4a", 0.0914, 0.4563, 0.1613], ["O", "4a", 0.145, 0.0805, 0.1013], ["O", "4a", 0.2009, 0.1934, 0.822], ["O", "4a", 0.2461, 0.4896, 0.5034], ["O", "4a", 0.3241, 0.1718, 0.6957], ["O", "4a", 0.3489, 0.1059, 0.3998], ["O", "4a", 0.4028, 0.4698, 0.3316], ["O", "4a", 0.4698, 0.3779, 0.655]], "relaxed_in": "r²SCAN+U (U = 1 eV on V)", "starting_structure": "a calculated one from the Alexandria database"}, "ground_state": {"method": "r²SCAN+U", "program": "our DFT code", "energy_above_hull_meV_per_atom": 49, "magnetic_order": "ferromagnetic", "kind_of_order_is_decided_in_this_method": false}, "notes_on_the_results": {"notes": ["The basins leave out 8% of the cell, where the density is under 0.001 electrons per bohr³.", "The remaining notes are on the crystal's structure and ground state.", "The magnetic order is undecided, since the lowest states are too close to rank with confidence."]}, "run_times": {"this_property": ["Our DFT code, r²SCAN+U single point with Bader charges (26 atoms, 96 k-points, spin-polarised): 56 s on 16 vCPUs (AMD EPYC)."]}}